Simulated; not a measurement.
{"formula": "Na2Ge3P3", "space_group": "C2/m", "property": "electric field gradients and quadrupole couplings", "method": {"name": "r²SCAN", "program": "dft", "known_error": "In our tests on 74 crystals, 83 quadrupole couplings of various elements lay typically 10% from the measured ones, and within 25% four times in five, though small ones can be far off."}, "notes": ["The gradients are for atoms at rest. Vzz is the tensor's principal value of largest size. A coupling is the size of eQVzz/h, for the isotope's tabulated quadrupole moment Q (Stone, IAEA, INDC(NDS)-0833, 2021). A site's number counts its element's sites in the structure's order.", "The remaining notes are on the crystal's structure and ground state.", "The gap in r²SCAN is typically 20 to 30% too narrow, by our tests."], "structure": {"cell": {"a": 17.614, "b": 3.615, "c": 11.374, "beta": 93.06}, "sites": [["Na", "4i", 0.1531, 0, 0.0345], ["Na", "4i", 0.1674, 0, 0.3608], ["Ge", "4i", 0.01, 0, 0.207], ["Ge", "4i", 0.0433, 0, 0.5885], ["Ge", "4i", 0.3273, 0, 0.2376], ["P", "4i", 0.2522, 0, 0.804], ["P", "4i", 0.373, 0, 0.4373], ["P", "4i", 0.4356, 0, 0.1288]], "relaxed_in": "r²SCAN", "starting_structure": "a calculated one from the Open Quantum Materials Database"}, "values": {"sites": {"Na1": {"Vzz_1e21_V_per_m2": -0.21, "asymmetry": 0.7, "Vzz_axis": "at 39° to its shortest bond (to P)", "isotope": "23Na", "quadrupole_coupling_size_MHz": 0.524, "highest_NQR_line_MHz": 0.283}, "Na2": {"Vzz_1e21_V_per_m2": 0.62, "asymmetry": 0.33, "Vzz_axis": "towards a neighbouring Ge", "isotope": "23Na", "quadrupole_coupling_size_MHz": 1.55, "highest_NQR_line_MHz": 0.79}, "Ge1": {"Vzz_1e21_V_per_m2": -11.5, "asymmetry": 0.16, "isotope": "73Ge", "quadrupole_coupling_size_MHz": 54.4, "highest_NQR_line_MHz": 9.05}, "Ge2": {"Vzz_1e21_V_per_m2": -6.53, "asymmetry": 0.65, "isotope": "73Ge", "quadrupole_coupling_size_MHz": 31.0, "highest_NQR_line_MHz": 4.98}, "Ge3": {"Vzz_1e21_V_per_m2": 4.28, "asymmetry": 0.62, "isotope": "73Ge", "quadrupole_coupling_size_MHz": 20.3, "highest_NQR_line_MHz": 3.28}, "P1": {"Vzz_1e21_V_per_m2": -8.76, "asymmetry": 0.59}, "P2": {"Vzz_1e21_V_per_m2": -4.13, "asymmetry": 0.1}, "P3": {"Vzz_1e21_V_per_m2": -5.89, "asymmetry": 0.71}}}, "ground_state": {"method": "r²SCAN", "program": "dft", "energy_above_hull_meV_per_atom": 0, "magnetic_order": "none"}, "run_times": {"this_property": ["r²SCAN single point with electric field gradients (16 atoms, 120 k-points): 10 s on 16 vCPUs (AMD EPYC)."]}}